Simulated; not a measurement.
{"formula": "Y2O3", "space_group": "Ia-3", "property": "point defect", "of": {"defect": "Ba on Y's site", "site": ["Y", "8a", 0, 0, 0]}, "method": {"name": "r²SCAN supercell at one k-point, searched from several starting structures in PBEsol, relaxed in VASP, given its energies by single points in our DFT code, corrected for its size, and set against HSE06's band edges, with VASP's changes of energy in a larger supercell of 160 atoms", "program": "VASP 6.6.1 for the supercells' structures, with our DFT code for their energies, our DFT code for the band edges and the permittivity, and pydefect 0.10.1 for the correction", "known_error": "Twenty-four acceptors' levels were 0.26 eV from measured ones on average, and mostly too deep, and localised holes were up to 0.8 eV too deep; formation energies were 0.5 eV off for Schottky and Frenkel pairs, nearly all in halides, and a like calculation of neutral oxygen vacancies was 0.8 eV off; those tests had no larger supercell, with which 21 acceptors' error fell from 0.22 to 0.16 eV. All those tests but the oxygen vacancies' had VASP's energies for the supercells, and not our DFT code's. The cells weren't relaxed again in our DFT code, which would usually change the energies only slightly. A capture's relaxation and emission peak are more sensitive to that."}, "notes": ["Only the nearest neighbours are listed, so longer bonds may be left out. An element's sites are numbered in the order in which the structure lists them. HSE06 often makes so wide a gap too narrow, by a few tenths of an eV or, in the widest, by over 2 eV, so levels may lie further from one edge or both than is given, and one just inside the true gap may be missed. The edges' error also passes into the formation energies of charged states, and of those with a shallow or localised carrier.", "The remaining notes are on the crystal's structure and ground state.", "The gap in r²SCAN is typically 20 to 30% too narrow, by our tests."], "caution": "The crystal's structure or ground state is in some doubt; see the notes after the results.", "structure": {"cell": {"a": 10.61}, "sites": [["Y", "8a", 0, 0, 0], ["Y", "24d", 0.2826, 0, 0.25], ["O", "48e", 0.0983, 0.1408, 0.6299]], "relaxed_in": "r²SCAN", "starting_structure": "a measured one from the Crystallography Open Database"}, "values": {"host_band_gap_eV": 5.65, "stable_charges": [0, -1], "further_charges_may_be_stable": true, "transition_levels": [{"charges": "0/-1", "above_valence_band_eV": 1.12, "below_conduction_band_eV": 4.53, "kind": "hole localised at the defect"}], "formation_energy_with_fermi_level_at_valence_band_top_eV": {"+1": 2.69, "0": 2.38, "-1": 3.5}, "formation_energy_with_fermi_level_in_mid_gap_eV": 0.67, "growth_for_these_energies": {"favours_the_defect": "most", "chemical_potentials_from_elements_at_0_K_eV": {"Ba": -4.64, "Y": -8.03}, "in_equilibrium_with": ["O₂ gas at 1000 K and 1 bar", "solid BaY₂O₄ from the Materials Project"]}, "unpaired_electrons": {"0": 1, "-1": 0}, "capture_of_a_carrier": {"charge_before": 0, "captures": "electron", "zero_phonon_line_eV": 4.53, "relaxation_energy_eV": 1.18, "mean_phonon_energy_meV": 52, "huang_rhys_factor": 22.8, "classical_barrier_to_nonradiative_capture_eV": 2.38, "emission_peak_if_radiative_eV": 3.35, "emission_width_at_300_K_eV": 0.67}}, "ground_state": {"method": "r²SCAN", "program": "our DFT code", "energy_above_hull_meV_per_atom": 0, "magnetic_order": "none"}, "notes_on_the_results": {"notes": ["Charges from +1 to −1 were calculated, in a supercell of 80 atoms whose images lie 10.6 Å apart. There, at one mean-value k-point, away from Γ, VASP relaxed 50 defect structures with PBEsol, and then, with r²SCAN, the best at each charge that the defect held. A relaxation stops, often at its first step in the second functional, once it is predicted to gain under 4 meV more in the first or 8 meV in the second, and that gain is counted. One that runs out of steps may have up to 50 meV left. The size correction (after Kumagai and Oba) uses a static permittivity of 12.8. Each of two sites of Y had its own search through the charges. The numbers here are for the site Y1, on which the defect costs least in r²SCAN, to within 0.05 eV, at a charge of 0.", "Aligned by the mean electrostatic potential, HSE06's valence-band top lies 0.74 eV below r²SCAN's, and its conduction-band bottom 0.24 eV above r²SCAN's, whose gap is 4.67 eV with the supercell's settings. Unless it is said below, a deep level stays put while those edges move, so its depth changes by that edge's shift.", "The formation energies and levels are from single points in our DFT code with r²SCAN, at the same k-point, on the structures that VASP relaxed: the perfect cell's and the defect's at charges of +1, 0 and −1, and also as the trapped hole distorts it. The elements' energies are our DFT code's too, as the chemical potentials are. The structures, the spins, the orbitals that decide which states count, the changes in the larger supercell and the relaxation that follows a capture are VASP's. So are r²SCAN's own gap and band edges above, and the energy by which the perfect crystal traps a carrier, which therefore compares only roughly with the energies here. Any other structure's energy is VASP's, plus the two codes' difference at the nearest of those charges.", "With r²SCAN, VASP also relaxed the states that are stable or nearly so in a larger supercell, of 160 atoms whose images lie 15.0 Å apart, and corrected them likewise. That changed their energies by +0.04 eV at 0 with the hole trapped and −0.01 eV at −1. The results include those changes, while the structures, the relaxation that follows a capture and any other state's energy are the first cell's. Counting from the valence-band top, the first cell alone gave (0/−1) at 1.17 eV.", "At the level (0/−1) the hole is localised on a pair of O that were 2.79 Å apart. Its energy is taken from the orbital that it empties, in the distorted cell with that orbital filled, since r²SCAN would spread it out, and moves with the valence-band top from r²SCAN to HSE06. It isn't known whether the defect can turn positive, since no starting structure put a second hole into the first one's distortion.", "At a charge of −1, it has 6 O at 2.58 Å, where Y had 6 O at 2.28 Å. At a charge of 0 the defect has the localised hole. It is shared by two O, which close from 2.79 to 2.46 Å and hold 44% and 34% of its orbital.", "At a charge of +1 it or the atoms near it can rearrange, but the best such structure that was found misses being stable by 0.32 eV where it comes nearest: it has 6 O at 2.49 to 2.73 Å, where Y had 6 O at 2.28 Å, and lies 0.7 Å off the site, and one O atom has moved 1.5 Å off its site, and two O have formed a bond of 1.51 Å.", "At a charge of 0 the defect can capture an electron from the conduction-band bottom, which frees 4.53 eV. The atoms then move, by 2.8 amu^½ Å in mass-weighted distance, and give 1.18 eV to phonons, so the emission peaks at 3.35 eV. Of that relaxation, 0.31 eV is the correction for the cell's size, mostly for the ions' polarisation beyond it. The motion and its forces are only those within the cell. By the forces that set off that motion, the phonons' mean energy is 52 meV, and so the Huang–Rhys factor is 23. That makes the band 0.58 eV wide at half its height in the cold, and 0.67 eV at 300 K. The two states' parabolas cross 2.4 eV up, which is the classical barrier to capture without light. Any error in HSE06's gap passes into these energies. Stiff modes rule the phonons' mean energy, so the Huang–Rhys factor is a lower bound. The electron is taken from its band's edge, though by this method it first traps itself in this crystal, by perhaps 0.41 eV, which would lower the zero-phonon line by as much. In our tests in GaN, this method's emission peaks were 0.15 to 0.9 eV too low.", "The levels on the other site are only for information, and are from r²SCAN's energies in the first supercell, counted from HSE06's valence-band top. On Y2 it costs 0.21 eV more in mid-gap, and has (+2/0) unsettled at 0.24 eV; (0/−1) at 1.22 eV.", "By this method a hole also traps itself in the perfect crystal, by 0.51 eV, so no more than the rest of its depth binds it to the defect.", "O₂ is taken as no richer than at 1000 K and 1 bar, and all else is at 0 K. With the Fermi level less than 2.16 eV below the conduction-band bottom its energy is below zero, so it would form until it had pushed the Fermi level back.", "The remaining notes are on the crystal's structure and ground state.", "Only estimates put some other structures of this formula higher, so one may still be lower. They rest partly on a stored DFT result in ABINIT's r²SCAN, shifted by a fit to the scale of our DFT code's r²SCAN, and partly on structures that a learned potential relaxed, and DFT didn't."]}, "run_times": {"this_property": ["Our DFT code, r²SCAN single point, 6 runs: from 10 s (80 atoms, 1 k-point) to 73 s (80 atoms, 1 k-point, spin-polarised) on 4 vCPUs (Intel Xeon), summing to 3.2 min.", "Our DFT code, HSE06 single point with band energies (40 atoms, 2×2×2 k-mesh, bands at 2 k-points): 1.7 min on 16 vCPUs (AMD EPYC).", "Our DFT code, r²SCAN single point with band energies, 2 runs (40 atoms, 32 k-points): 79 s (bands at 4 k-points) and 3.6 min (bands at 12 k-points) on 4 vCPUs.", "Our DFT code, r²SCAN DFPT Γ-point phonons, permittivity and Born charges with their ground state (40 atoms, 3×3×3 k-mesh, further k-points of its own for the field's response): 6 s on one H100 GPU.", "pydefect, finite-size charge corrections, 64 runs: 2 to 6 s each on 4 vCPUs, summing to 2.5 min.", "Its runs, timed or not, include those on the perfect crystal, and any on an element, but not those behind its hull of competing phases."]}}